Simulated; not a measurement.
{"formula": "CuSeO4", "space_group": "Pnma", "property": "lattice thermal conductivity", "of": {"temperature_K": 300}, "method": {"name": "the phonons' Boltzmann equation with three-phonon, four-phonon and isotope scattering but none by spins, and wave-like tunnelling between branches, on forces from r²SCAN", "program": "The DFT code, phono3py 4.13 and FourPhonon 1.3, with our own scripts for the force constants", "known_error": "In our test of r²SCAN near 300 K on 44 crystals that are bonded in three dimensions, it lay typically 13% above single crystals' measured values and 50% above polycrystals', and one in ten was off by a factor of 2. None of those was a metal or a magnet, or held hydrogen."}, "notes": ["The crystal is taken as perfectly ordered, and any mixing of its elements on one kind of site, as in a solid solution, would usually lower the conductivity, and greatly if their masses differ widely.", "The conductivity is a mean over directions, for the perfect lattice as it is at 0 K, whether or not that survives to this temperature.", "The force constants were fitted to the forces in 58 randomly displaced supercells, with Born charges found by perturbation theory with PBEsol+U, on the crystal as relaxed in that, with a U of 7 eV on Cu.", "The forces are those of the antiferromagnetic state that was calculated, at 0 K. Heat that the spins carry is left out, and so is their scattering of phonons. That scattering would lower the lattice's part, above all where the spins are disordered. In our test at 300 K, MnF₂, MnO and MnTe, and NiO and Fe₂O₃ with a U, came out at 0.7 to 1.4 times their measured conductivities, but Cr₂O₃ at 3.4 times.", "The strongest bonds set the cubic forces' share, which says little of a loosely held atom.", "The carriers' medians are weighted by the heat that each mode carries, and that of the free path needn't be the product of the other two. These medians follow whichever modes still carry the heat, so more scattering can raise them.", "Branches are counted from the lowest at each wavevector.", "The phonons' mesh has 315 wavevectors, and a listed mode's share of the heat is that of all its equivalent wavevectors together. The modes nearest Γ also stand for the longer waves that the mesh misses, so their shares, and those of the lowest frequencies, depend on the mesh. The four-phonon rates are sampled at random, so the lifetime and share of a mode that is scattered mostly that way can be far off.", "Tunnelling between branches is in the conductivity, and is left out of the shares of the heat and of the medians.", "The grains' walls are taken to scatter every phonon. The values by axis within one grain have the bulk crystal's tunnelling.", "An element's sites are numbered in the order in which the structure lists them.", "The heat capacity and the diffusivity too are the vibrations' alone.", "Wavevectors q are in the reciprocal axes of the conventional cell.", "The remaining notes are on the crystal's structure and ground state.", "r²SCAN can choose the wrong magnetic order, or give one to a crystal that really has none."], "caution": "The crystal's structure or ground state is in some doubt; see the notes after the results.", "values": {"conductivity_W_per_m_K": 2.6, "conductivity_by_axis_W_per_m_K": {"a": 2.9, "b": 2.6, "c": 2.2}, "isotopically_pure_conductivity_W_per_m_K": 2.6, "conductivity_in_100_nm_grains_W_per_m_K": 2.1, "conductivity_by_axis_within_one_100_nm_grain_W_per_m_K": {"a": 2.3, "b": 2.3, "c": 1.8}, "frequency_below_which_heat_is_carried_in_100_nm_grains_cm-1": {"50%": 69, "90%": 220}, "percent_of_heat_by_the_lowest_three_branches_in_100_nm_grains": 52, "lattice_thermal_diffusivity_mm2_per_s": 1.0, "isochoric_heat_capacity_MJ_per_m3_K": 2.47, "heat_carriers": {"median_free_path_nm": 11, "median_speed_km_per_s": 2.4, "median_lifetime_ps": 4.6, "percent_of_heat_capacity_that_carries_half_the_heat": 1.5}, "frequency_below_which_heat_is_carried_cm-1": {"50%": 60, "90%": 203}, "percent_of_heat_by_frequency_cm-1": {"0 to 50": 39, "50 to 100": 35, "100 to 150": 11, "150 to 200": 5, "200 to 250": 4, "250 to 300": 1, "300 to 350": 1, "over 350": 4}, "percent_of_heat_by_branch": {"1": 21, "2": 21, "3": 18, "4": 5, "5": 3, "6": 2, "7 to 72": 30}, "modes_that_carry_the_most_heat": [{"branch": 3, "at": "q = (1/5, 0, 0)", "equivalent_wavevectors": 2, "frequency_cm-1": 43, "speed_km_per_s": 5.5, "lifetime_ps": 16, "percent_of_heat": 3.7}, {"branch": 3, "at": "q = (1/5, 0, 1/9)", "equivalent_wavevectors": 4, "frequency_cm-1": 54, "speed_km_per_s": 4.7, "lifetime_ps": 10, "percent_of_heat": 2.9}, {"branch": 2, "at": "q = (1/5, 0, 0)", "equivalent_wavevectors": 2, "frequency_cm-1": 21, "speed_km_per_s": 2.6, "lifetime_ps": 46, "percent_of_heat": 2.5}, {"branch": 2, "at": "q = (0, 0, 1/9)", "equivalent_wavevectors": 2, "frequency_cm-1": 21, "speed_km_per_s": 2.8, "lifetime_ps": 43, "percent_of_heat": 2.5}, {"branch": 1, "at": "q = (0, 1/7, 1/9)", "equivalent_wavevectors": 4, "frequency_cm-1": 25, "speed_km_per_s": 2.4, "lifetime_ps": 33, "percent_of_heat": 2.5}, {"branch": 3, "at": "q = (0, 0, 1/9)", "equivalent_wavevectors": 2, "frequency_cm-1": 31, "speed_km_per_s": 4.2, "lifetime_ps": 17, "percent_of_heat": 2.2}, {"branch": 1, "at": "q = (1/5, 1/7, 0)", "equivalent_wavevectors": 4, "frequency_cm-1": 28, "speed_km_per_s": 2.7, "lifetime_ps": 23, "percent_of_heat": 2.1}, {"branch": 3, "at": "q = (0, 1/7, 0)", "equivalent_wavevectors": 2, "frequency_cm-1": 32, "speed_km_per_s": 4.3, "lifetime_ps": 15, "percent_of_heat": 1.9}], "heat_capacity_weighted_anharmonic_linewidth_percent_of_frequency": 3.1, "cubic_forces_at_classical_thermal_displacements_percent_of_harmonic": 17, "four_phonon_percent_of_heat_carrying_phonons_scattering": 18, "tunnelling_percent_of_conductivity": 14}, "structure": {"cell": {"a": 8.811, "b": 6.752, "c": 5.002}, "sites": [["Cu", "4a", 0, 0, 0], ["Se", "4c", 0.1848, 0.25, 0.4473], ["O", "4c", 0.1267, 0.25, 0.7553], ["O", "4c", 0.3773, 0.25, 0.4209], ["O", "8d", 0.1323, 0.0444, 0.2959]], "relaxed_in": "r²SCAN", "starting_structure": "a calculated one from the Materials Project"}, "ground_state": {"method": "r²SCAN", "program": "dft", "energy_above_hull_meV_per_atom": 0, "magnetic_order": "antiferromagnetic"}, "notes_on_the_results": {"notes": ["The conductivity would be 22% higher without four-phonon scattering, and unchanged in the relaxation-time approximation.", "Our own correction for the longest sound waves, which phono3py's mesh samples poorly, gives 11% of the conductivity.", "Tunnelling isn't calculated again for the mean values without four-phonon scattering, with one isotope of each element and in grains, but is held at 0.35 W/(m K).", "By the fitted force constants, the lowest optical mode at Γ is 63 cm⁻¹, moving the atoms mostly along c, with 35% of its kinetic energy on Cu, 35% on O (22% on O3 and 12% on O1) and 30% on Se; and the lowest mode of the waves that double the cell, at q = (1/2, 0, 0), is 45 cm⁻¹, moving the atoms mostly along b, with 38% of its kinetic energy on Se, 31% on O (16% on O3) and 31% on Cu.", "A separate calculation of its harmonic spectrum, by frozen waves, found no imaginary mode at its own wavevectors.", "The remaining notes are on the crystal's structure and ground state.", "Without a U, the gap in r²SCAN of a compound with moments on an open d shell can be several times too narrow."]}, "run_times": {"this_property": ["Drawing of randomly displaced supercells: 2 s on 4 vCPUs (Intel Xeon).", "r²SCAN single point, 62 runs (spin-polarised): from 28 s (96 atoms, 4 k-points) to 2.6 min (120 atoms, 12 k-points) on 16 vCPUs (AMD EPYC), summing to 66 min.", "PBEsol+U single point, 4 runs (24 atoms, spin-polarised): from 18 s to 28 s (both of those: 36 k-points) on 4 vCPUs (AMD EPYC), summing to 83 s.", "PBEsol+U single point (24 atoms, 120 k-points, spin-polarised): 21 s on 16 vCPUs (AMD EPYC).", "PBEsol+U search for the lowest filling of the orbitals, 2 runs (24 atoms, 12 k-points, spin-polarised, light settings): 13 to 63 s each on 4 vCPUs (AMD EPYC).", "PBEsol+U relaxation (24 atoms, 36 k-points, spin-polarised, 6 steps): 17 s on 16 vCPUs (AMD EPYC).", "PBEsol+U single point with band energies, 3 runs (24 atoms, 120 k-points, spin-polarised): from 21 s (bands at 34 k-points) to 31 s (bands at 84 k-points) on 16 vCPUs (AMD EPYC), summing to 80 s.", "PBEsol+U DFPT permittivity and Born charges with their ground state (24 atoms, 48 k-points, 192-point k-mesh for the field's response in a reduced basis, spin-polarised): 5.5 min on 16 vCPUs (AMD EPYC).", "phono3py and FourPhonon, phonon Boltzmann transport with three-phonon scattering and randomly sampled four-phonon processes, after a fit of force constants to given forces (24 atoms, 315 three-phonon q-points): 7.5 min on 16 vCPUs (AMD EPYC).", "Together these used 22 vCPU-hours."]}}